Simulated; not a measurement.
{"formula": "Pd8Bi", "space_group": "I4/mmm", "property": "relaxed structure and formation energy", "method": {"name": "r²SCAN", "program": "dft", "known_error": "On alloys and other crystals with few anions or none in our tests, it missed measured formation enthalpies by 0.05 eV per atom and volumes by 1.5% on average. Its competing phases and elements may have used any of our builds. Put on one zero, their energies agreed within 0.13 meV per atom in nine of ten, but about one magnetic run in fifty ended in another state."}, "notes": ["A learned potential took the relaxation's first steps, and DFT finished it. No distortion of lower symmetry was looked for, except any that an order of spins or orbitals brings, so the crystal may be unstable against one.", "The values with spin–orbit coupling rest on a further run, with no atom moved. All the others leave it out. In our tests on four compounds of Pb, formation energies lay 0.12 eV per atom below measured enthalpies on average without the coupling, and 0.03 below with it.", "The hull is built from a list of measured and predicted phases of these elements, in the same method. Most of those were relaxed by a learned potential and then loosely by DFT, which in a few left the potential's cell as it was.", "In our tests the cohesive energies of 22 transition metals missed by 0.4 eV per atom on average, and a compound carries its elements' errors in proportion.", "Without spin–orbit coupling, which lowers free atoms of Tl, Pb, Bi and Po, the cohesive energy is too high.", "The states at the Fermi level are averaged over about 0.1 eV.", "A label such as Pd1 counts that element's sites, in the structure's order.", "The formation energy is relative to fcc Pd (ferromagnetic in r²SCAN, unlike the real metal; the moments lower that metal by about 10 meV per Pd atom) and rhombohedral Bi.", "Our list of phases has no other structure of this formula, so none was compared."], "structure": {"cell": {"a": 8.394, "c": 4.048}, "sites": [["Pd", "8h", 0.33, 0.33, 0], ["Pd", "8i", 0.3369, 0, 0], ["Bi", "2a", 0, 0, 0]], "relaxed_in": "r²SCAN", "before_relaxation": {"source": "a calculated one from the Alexandria database", "space_group": "I4/mmm", "cell": {"a": 8.482, "c": 4.086}, "sites": [["Pd", "8h", 0.3298, 0.3298, 0], ["Pd", "8i", 0.3368, 0, 0], ["Bi", "2a", 0, 0, 0]]}}, "values": {"formation_energy_eV_per_atom": -0.13, "energy_above_hull_meV_per_atom": 4, "cohesive_energy_eV_per_atom": 4.03, "band_gap_eV": 0.0, "states_at_fermi_level_per_eV_per_atom": 1.02, "unenhanced_sommerfeld_coefficient_mJ_per_K2_per_mol_of_atoms": 2.4, "density_g_per_cm3": 12.35, "volume_Å3_per_atom": 15.85, "magnetic_order": "none", "formation_energy_with_spin_orbit_eV_per_atom": -0.103, "band_gap_with_spin_orbit_eV": 0.0, "states_at_fermi_level_with_spin_orbit_per_eV_per_atom": 1.0, "dimensions_of_bonding": 3, "is_polar": false, "nearest_neighbours_Å": {"Pd–Pd": 2.74, "Pd–Bi": 2.83}, "neighbours": {"Pd1": "10 Pd (2 at 2.77, 2 at 2.78 and 6 at 2.85 Å) and 2 Bi at 2.86 Å [cuboctahedron]", "Pd2": "11 Pd at 2.74 to 2.85 Å and 1 Bi at 2.83 Å [cuboctahedron]", "Bi": "12 Pd (4 at 2.83 and 8 at 2.86 Å) [cuboctahedron]"}, "lowest_mixture_of_other_formulas": [{"formula": "Pd13Bi2", "space_group": "P-1", "share_of_atoms": 0.833, "formation_energy_eV_per_atom": -0.161, "structure_is_from": "our own calculations"}, {"formula": "Pd", "share_of_atoms": 0.167}], "energy_above_that_mixture_meV_per_atom": 4}, "notes_on_the_results": {"notes": ["The relaxed crystal is itself among the listed phases, one from Alexandria.", "No lower state came from starting with parallel or opposed spins."]}, "run_times": {"relaxation_and_ground_state": ["The learned potential PET-MAD, first guess at the structure, which DFT may not use (9 atoms): 17 s on 4 vCPUs (AMD EPYC).", "r²SCAN single point, 7 runs (9 atoms): from 10 s (320 k-points, light settings) to 18 s (320 k-points, spin-polarised, light settings) on 4 vCPUs (AMD EPYC), summing to 1.7 min.", "r²SCAN single point, 5 runs (spin-polarised, light settings): from 10 s to 18 s (both of those: 9 atoms, 320 k-points) on 16 vCPUs (AMD EPYC), summing to 67 s.", "r²SCAN relaxation (9 atoms, 320 k-points, 6 steps): 20 s on 4 vCPUs (AMD EPYC).", "r²SCAN single point with band energies (9 atoms, 320 k-points, bands at 150 k-points): 10 s on 16 vCPUs (AMD EPYC).", "r²SCAN single point with density of states (9 atoms, 192 k-points, 1,536-point k-mesh for the density of states): 26 s on 4 vCPUs (AMD EPYC).", "r²SCAN+SOC single point with density of states (9 atoms, 192 k-points, 1,536-point k-mesh for the density of states): 29 s on 16 vCPUs (AMD EPYC).", "Together these used 39 vCPU-minutes."]}}